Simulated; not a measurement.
{"material": "Hf0.5Zr0.5O2 with Ta on 6.25% of the cation sites and N on 3.12% of the anion sites, stress-free", "series": ["Hf0.5Zr0.5O2 with 2 X on cation sites and 2 N on anion sites, in a cell of 32 formula units, stress-free: the element X changes", "Hf0.5Zr0.5O2 with n Ta on cation sites and n N on anion sites, in a cell of 32 formula units, stress-free: the number n changes", "Fluorite oxides with 2 Ta on cation sites and 2 N on anion sites, in a cell of 32 formula units, stress-free: the host changes"], "method": "Plane-wave PAW DFT in our DFT code, with static nuclei, in a neutral periodic cell of 32 formula units, Hf15Zr15Ta2O62N2. Structures were searched with the learned potential PET-MAD, which also proposed the steps, and relaxed on r²SCAN+rVV10's forces at the k-point (¼, ¼, ¼). Values in r²SCAN, PBEsol and LDA are each relaxed again in that functional, on its own lattice, and HSE06's are single points on the r²SCAN+rVV10 structures. Energies, gaps and charges are taken on four k-points that include Γ, after a search for lower electronic states, which also tries spin in the main method, and in the others if the gap is narrow. A gap is between the last filled and the first empty level there, a defect's included. The smooth cutoff is centred at 570 eV, or 510 eV in HSE06. The cell's edges are free and its angles held. The polar phase's long axis is a, its polar and spacer layers alternate along b, and its polar axis is c. Space groups are those of the pure oxides. The starting state was tested for a plateau by relaxing its atoms further, towards 0.001 eV/Å, and then its cell if they moved, and any fall of over 0.5 meV per formula unit was kept. The reversed states and any minimum on a route weren't tested so. The cations are in one fixed quasi-random arrangement. Coordinations are Hoppe's effective ones, with their weighted bond lengths. The dopants' and vacancies' sites aren't searched again in the reversed state, so it can differ in energy. Uniform reversal is a climbing elastic band on which the rows of anions along c are held in step, as is the ions' net shift along a and b. The atoms are otherwise free. A barrier is its top over the starting state. That top wasn't tested for a second unstable direction, so a lower way may lie beside it. The polarisation is half the charge that a reversal moves along c, by Berry phases. Those phases, and the images' and the reversed state's energies, are at (¼, ¼, ¼). The steepest slope is the field along c at which the band's own path would run downhill throughout. Nothing is relaxed in a field, so it only estimates the intrinsic coercive field. Real films switch by nuclei and moving walls, at lower fields. The free path holds no atoms, and its barrier depends on the cell's size. It was searched with PET-MAD, on which its way between the saddles rests. The other methods have only the saddle that is highest in the main one.", "known_errors": ["The checks against measurements give mean differences, for r²SCAN+rVV10 unless another method is named. Our marks were set beforehand. A value's is in brackets, and changes between compositions or stresses have to be within 50% of their size, with 80% going the right way.", "The polarisation by the tetragonal route, against spontaneous ones inferred from Y-doped HfO2 films: 12% off on 3 values (mark 20%). This met our marks.", "That polarisation, against √3 times the remanent one of (111) HfO2 films with Ce, Y or Zr: 2.1 times as large on 5 values (mark 20%); the changes are 46% off; 2 of 2 go the right way. This missed our marks. A remanent value counts only the part of a film that is polar and switches.", "The steepest slope of a uniform reversal's energy against its polarisation, on the route where it's least, against the coercive fields along c of (111) HfO2 films with Ce, Y or Zr: 7.7 times as large on 5 values (mark 50%). This missed our marks. Films switch by nuclei and moving walls.", "Barriers have no measured values. Other dopants weren't checked, nor the effects of vacancies or strain.", "VASP's r²SCAN+rVV10 differs by 4% on 22 barriers (of 74 meV per formula unit on average).", "In undoped crystals, on 24 barriers (of 106 meV per formula unit on average), the differences from the RPA are 5% for r²SCAN+rVV10, 7% for r²SCAN, 5% for PBEsol, 9% for LDA and 12% for HSE06.", "The free path is searched twice, the second time harder, and the lower sound one is kept. ", "Our DFT code warns that the Berry phases' mesh is coarse, but 2×2×4 k-points changed 15 polarisations by 0.3% at most.", "Another quasi-random arrangement of the dopants changed 48 uniform barriers by 11% on average, and 37 meV per formula unit at most."], "starting_state": {"r²SCAN+rVV10": {"a_b_c_A": [5.246, 5.031, 5.06], "volume_per_cation_site_A3": 33.38, "by_element": {"Ta": {"coordination": 6.5, "bond_A": 2.06, "bader_charge_e": 2.95}, "Hf": {"bond_A": 2.133, "bader_charge_e": 2.73}, "Zr": {"coordination": 6.7, "bond_A": 2.147, "bader_charge_e": 2.68}, "O": {"coordination": 3.4, "bond_A": 2.134, "bader_charge_e": -1.35}, "N": {"coordination": 3.6, "bond_A": 2.1, "bader_charge_e": -1.64}}, "mean_anion_shifts_from_fluorite_A": {"tetragonal_along_a": 0.356, "polar_along_c": 0.284, "antipolar_along_c": 0.28}}, "gap_eV": {"r²SCAN+rVV10": 3.94, "HSE06": 4.95}}, "uniform_reversal": {"by the tetragonal structure": {"motion": "The threefold oxygens go back through their fluorite sites, and the same layers end polar.", "barrier_meV_per_formula_unit": {"r²SCAN+rVV10": 60.0, "r²SCAN": 58.6, "PBEsol": 59.1, "LDA": 57.3, "HSE06": 57.1}, "polarisation_uC_per_cm2": {"r²SCAN+rVV10": 53.5, "r²SCAN": 51.6, "PBEsol": 54.4, "LDA": 56.6}, "steepest_slope_as_a_field_there_and_back_MV_per_cm": {"r²SCAN+rVV10": [13.6, 14.5], "r²SCAN": [12.8, 13.8], "PBEsol": [14.0, 14.4], "LDA": [14.2, 14.9]}, "reversed_state's_energy_meV_per_formula_unit": {"r²SCAN+rVV10": -1.1, "r²SCAN": -1.2, "PBEsol": -1.1, "LDA": -1.0}, "r²SCAN+rVV10": {"tetragonal_minimum": "yes", "anions'_mean_travel_against_the_cations_A": 0.568, "effective_charge_of_an_anion_over_that_travel_e": -1.96, "images": {"charge_switched_uC_per_cm2": [0.0, 7.5, 14.9, 23.2, 34.6, 42.1, 53.1, 66.1, 74.3, 84.7, 92.4, 99.6, 107.0], "energy_meV_per_formula_unit": [0.0, 8.6, 27.9, 48.8, 59.1, 56.4, 52.7, 57.3, 60.1, 49.2, 28.0, 7.8, -1.1], "largest_force_left_eV_per_A": 0.03}}, "top": {"r²SCAN+rVV10": {"a_b_c_A": [5.224, 5.066, 5.068], "volume_per_cation_site_A3": 33.53, "by_element": {"Ta": {"coordination": 5.0, "bond_A": 1.984, "bader_charge_e": 2.91}, "Hf": {"coordination": 6.3, "bond_A": 2.125, "bader_charge_e": 2.73}, "Zr": {"coordination": 6.4, "bond_A": 2.14, "bader_charge_e": 2.69}, "O": {"coordination": 3.1, "bond_A": 2.123, "bader_charge_e": -1.35}, "N": {"coordination": 3.1, "bond_A": 2.068, "bader_charge_e": -1.64}}, "mean_anion_shifts_from_fluorite_A": {"tetragonal_along_a": 0.307, "polar_along_c": -0.104, "antipolar_along_c": -0.075}}, "gap_eV": {"r²SCAN+rVV10": 4.18, "HSE06": 5.19}}}, "with the layers changing roles": {"motion": "The spacer layers turn polar as the polar ones turn into spacers. Halfway is the Pbcn structure, or the tetragonal one where the antipolar shift vanishes.", "barrier_meV_per_formula_unit": {"r²SCAN+rVV10": 92.2, "r²SCAN": 64.7, "PBEsol": 94.9, "HSE06": 53.1}, "HSE06_along_the_band": {"about": "The r²SCAN+rVV10 top is image 8, where the start is 0. HSE06 was run on each inner image whose r²SCAN+rVV10 energy over the start is positive and exceeds 80% of HSE06's at that top, and its highest counts as its top. Its own path wasn't relaxed.", "energy_by_image_meV_per_formula_unit": {"2": 31.8, "3": 47.0, "4": 42.2, "5": 25.6, "6": 12.3, "7": 27.3, "8": 48.1, "9": 53.1, "10": 41.3}}, "another_way": "In r²SCAN+rVV10 this band keeps an antipolar shift halfway, as the Pbcn structure does. A second band to the same state, begun by the tetragonal structure, has a barrier of 67.2 meV per formula unit. So this route's other values aren't for the lowest way to that state.", "polarisation_uC_per_cm2": {"r²SCAN+rVV10": 53.8, "r²SCAN": 51.6, "PBEsol": 54.6, "LDA": 57.2}, "steepest_slope_as_a_field_there_and_back_MV_per_cm": {"r²SCAN+rVV10": [15.3, 13.7], "r²SCAN": [12.2, 11.1], "PBEsol": [15.1, 13.6]}, "reversed_state's_energy_meV_per_formula_unit": {"r²SCAN+rVV10": 14.9, "r²SCAN": 14.3, "PBEsol": 16.6, "LDA": 17.3}, "no_field": "In LDA the band takes another way, or is too irregular for one.", "antipolar_shift_near_halfway_A": {"r²SCAN+rVV10": 0.39, "r²SCAN": 0.39, "PBEsol": 0.39, "LDA": 0.02}, "r²SCAN+rVV10": {"anions'_mean_travel_against_the_cations_A": 0.566, "effective_charge_of_an_anion_over_that_travel_e": -1.98, "images": {"charge_switched_uC_per_cm2": [0.0, 10.8, 22.3, 33.1, 42.9, 49.1, 53.6, 58.3, 66.1, 74.7, 85.1, 96.8, 107.6], "energy_meV_per_formula_unit": [0.0, 15.5, 50.6, 79.4, 89.2, 84.7, 80.7, 85.7, 92.4, 85.0, 60.0, 28.4, 14.9], "largest_force_left_eV_per_A": 0.03}}, "top": {"r²SCAN+rVV10": {"a_b_c_A": [5.533, 5.009, 5.132], "volume_per_cation_site_A3": 35.56, "by_element": {"Ta": {"coordination": 5.4, "bond_A": 1.996, "bader_charge_e": 2.93}, "Hf": {"coordination": 5.8, "bond_A": 2.083, "bader_charge_e": 2.73}, "Zr": {"coordination": 5.8, "bond_A": 2.102, "bader_charge_e": 2.69}, "O": {"coordination": 2.9, "bond_A": 2.088, "bader_charge_e": -1.35}, "N": {"coordination": 2.6, "bond_A": 2.004, "bader_charge_e": -1.63}}, "mean_anion_shifts_from_fluorite_A": {"tetragonal_along_a": 0.49, "polar_along_c": -0.072, "antipolar_along_c": 0.31}}, "gap_eV": {"r²SCAN+rVV10": 4.17, "HSE06": 5.17}}}, "across the cation planes": {"motion": "The threefold oxygens go on through a plane of cations, by the Pbcm structure. That moves charge the opposite way to the other two routes.", "barrier_meV_per_formula_unit": {"r²SCAN+rVV10": 148.8, "r²SCAN": 160.1, "PBEsol": 151.4, "LDA": 150.6, "HSE06": 178.1}, "polarisation_uC_per_cm2": {"r²SCAN+rVV10": 67.2, "r²SCAN": 68.5, "PBEsol": 66.9, "LDA": 66.7}, "steepest_slope_as_a_field_there_and_back_MV_per_cm": {"r²SCAN+rVV10": [16.1, 16.0], "r²SCAN": [16.8, 16.8], "PBEsol": [16.7, 16.8], "LDA": [17.3, 17.6]}, "reversed_state's_energy_meV_per_formula_unit": {"r²SCAN+rVV10": 6.6, "r²SCAN": 7.3, "PBEsol": 6.0, "LDA": 5.5}, "r²SCAN+rVV10": {"anions'_mean_travel_against_the_cations_A": 0.692, "effective_charge_of_an_anion_over_that_travel_e": -2.03, "images": {"charge_switched_uC_per_cm2": [0.0, 8.6, 19.9, 34.2, 50.3, 67.7, 84.7, 100.6, 114.6, 125.9, 134.5], "energy_meV_per_formula_unit": [0.0, 9.6, 41.2, 88.7, 131.7, 148.8, 133.1, 94.3, 48.6, 16.7, 6.6], "largest_force_left_eV_per_A": 0.04}}, "top": {"r²SCAN+rVV10": {"a_b_c_A": [5.271, 4.975, 4.985], "volume_per_cation_site_A3": 32.68, "by_element": {"Ta": {"coordination": 5.8, "bond_A": 2.015, "bader_charge_e": 2.94}, "Hf": {"coordination": 6.2, "bond_A": 2.118, "bader_charge_e": 2.71}, "Zr": {"coordination": 6.1, "bond_A": 2.127, "bader_charge_e": 2.67}, "O": {"coordination": 3.0, "bond_A": 2.102, "bader_charge_e": -1.34}, "N": {"coordination": 3.8, "bond_A": 2.094, "bader_charge_e": -1.64}}, "mean_anion_shifts_from_fluorite_A": {"tetragonal_along_a": 0.366, "polar_along_c": 0.623, "antipolar_along_c": 0.622}}, "gap_eV": {"r²SCAN+rVV10": 3.91, "HSE06": 4.88}}}}, "easiest_uniform_route": {"r²SCAN+rVV10": "by the tetragonal structure", "r²SCAN": "by the tetragonal structure", "PBEsol": "by the tetragonal structure", "HSE06": "with the layers changing roles", "note": "r²SCAN+rVV10 counts the second band with the layers changing roles. The other methods have only the first bands."}, "lowest_free_path_found": {"search": "PET-MAD relaxed 14 paths, towards 3 reversed states. The one that was kept, by its r²SCAN+rVV10 top, began as the route by the tetragonal structure, taken as a moving front. It has 2 high summits in PET-MAD, of which r²SCAN+rVV10 refined 1. No path began from the second, lower band with the layers changing roles, which might have led to a lower one.", "barrier_meV_per_formula_unit": {"r²SCAN+rVV10": 58.1, "r²SCAN": 54.6, "PBEsol": 55.9, "LDA": 56.5, "HSE06": 53.7}, "r²SCAN+rVV10": {"barrier_eV_per_cell": 1.86, "barrier_over_the_lowest_uniform_one": 0.97, "rows_of_oxygen_at_the_top": {"under a fifth of the way": 0, "on their way": 7, "over four fifths of the way": 1}}, "top": {"r²SCAN+rVV10": {"a_b_c_A": [5.223, 5.069, 5.074], "volume_per_cation_site_A3": 33.58, "by_element": {"Ta": {"coordination": 5.0, "bond_A": 1.981, "bader_charge_e": 2.9}, "Hf": {"coordination": 6.5, "bond_A": 2.129, "bader_charge_e": 2.73}, "Zr": {"coordination": 6.4, "bond_A": 2.142, "bader_charge_e": 2.69}, "O": {"coordination": 3.2, "bond_A": 2.126, "bader_charge_e": -1.35}, "N": {"coordination": 3.0, "bond_A": 2.067, "bader_charge_e": -1.64}}, "mean_anion_shifts_from_fluorite_A": {"tetragonal_along_a": 0.308, "polar_along_c": -0.095, "antipolar_along_c": -0.076}}, "gap_eV": {"r²SCAN+rVV10": 4.16, "HSE06": 5.17}}}, "changes": {"from": "Hf0.5Zr0.5O2, stress-free", "the barrier to uniform reversal by the tetragonal structure, in meV per formula unit": {"r²SCAN+rVV10": -2.2, "r²SCAN": -2.5, "PBEsol": -0.1, "LDA": 0.4, "HSE06": -2.3, "methods_agree_on_the_sign": "too close to tell"}, "the barrier to uniform reversal with the layers changing roles, in meV per formula unit": {"r²SCAN+rVV10": -6.1, "r²SCAN": -5.4, "PBEsol": -2.4, "HSE06": -1.2, "methods_agree_on_the_sign": "too close to tell among these, but there is no value in LDA"}, "the barrier to uniform reversal across the cation planes, in meV per formula unit": {"r²SCAN+rVV10": 0.6, "r²SCAN": -1.7, "PBEsol": -1.0, "LDA": 2.3, "HSE06": -3.4, "methods_agree_on_the_sign": "no"}, "the barrier on the lowest free path found, in meV per formula unit": {"PBEsol": -0.4, "LDA": 0.6, "methods_agree_on_the_sign": "too close to tell", "note": "The two paths lead to different reversed states, by different routes, which the methods can rank differently."}, "the polarisation that reverses by the tetragonal structure, in μC/cm²": {"r²SCAN+rVV10": -0.3, "r²SCAN": -0.4, "PBEsol": -0.1, "LDA": -0.1, "methods_agree_on_the_sign": "too close to tell"}, "the polarisation that reverses across the cation planes, in μC/cm²": {"r²SCAN+rVV10": -0.1, "r²SCAN": 0.0, "PBEsol": -0.1, "LDA": 0.0, "methods_agree_on_the_sign": "too close to tell"}}, "r²SCAN+rVV10_structure_at_the_top_by_the_tetragonal_structure": {"cell_A": [[10.447, 0.0, 0.0], [0.0, 10.133, 0.0], [0.0, 0.0, 10.136]], "fractional_positions": {"Ta": "0.9961 0.0037 0.0342; 0.2568 0.5102 0.2709", "Hf": "0.9994 0.0033 0.5198; 0.0044 0.2483 0.7736; 0.9929 0.5011 0.5227; 0.0016 0.7423 0.2748; 0.2458 0.2541 0.5246; 0.2413 0.7493 0.5262; 0.5071 0.2450 0.2814; 0.5060 0.2487 0.7767; 0.4975 0.5010 0.0240; 0.4975 0.5000 0.5289; 0.5070 0.7468 0.2772; 0.7587 0.0043 0.7755; 0.7389 0.2410 0.0272; 0.7467 0.2425 0.5271; 0.7397 0.7449 0.0269", "Zr": "0.9982 0.2431 0.2656; 0.9941 0.5029 0.0293; 0.0064 0.7510 0.7768; 0.2580 0.0036 0.2778; 0.2530 0.9981 0.7733; 0.2451 0.2474 0.0250; 0.2531 0.5013 0.7761; 0.2437 0.7396 0.0287; 0.4904 0.0020 0.0265; 0.4945 0.0023 0.5285; 0.5071 0.7489 0.7723; 0.7565 0.0000 0.2710; 0.7525 0.4978 0.2737; 0.7592 0.5031 0.7750; 0.7500 0.7499 0.5256", "O": "0.1454 0.1099 0.1450; 0.1042 0.1306 0.3997; 0.1505 0.1258 0.6510; 0.0920 0.1132 0.9032; 0.0872 0.3528 0.1229; 0.1666 0.3825 0.3797; 0.0936 0.3677 0.6288; 0.1614 0.3548 0.8757; 0.0972 0.6332 0.4140; 0.1496 0.6261 0.6567; 0.1025 0.6170 0.9022; 0.0845 0.8654 0.1298; 0.1555 0.8728 0.3855; 0.0962 0.8712 0.6340; 0.1636 0.8564 0.8804; 0.3944 0.1363 0.1504; 0.3539 0.1320 0.4014; 0.3991 0.1338 0.6498; 0.3474 0.1241 0.9006; 0.3338 0.3927 0.1404; 0.4129 0.3829 0.3890; 0.3453 0.3861 0.6377; 0.4071 0.3757 0.8938; 0.3988 0.6290 0.1497; 0.3451 0.6300 0.3927; 0.3984 0.6337 0.6424; 0.3544 0.6246 0.8998; 0.3383 0.8860 0.1338; 0.4086 0.8827 0.3849; 0.3445 0.8853 0.6333; 0.4123 0.8831 0.8824; 0.6402 0.1154 0.1498; 0.6039 0.1142 0.3996; 0.6487 0.1182 0.6499; 0.5993 0.1207 0.9001; 0.5867 0.3616 0.1364; 0.6626 0.3570 0.3836; 0.5938 0.3632 0.6359; 0.6588 0.3695 0.8876; 0.6441 0.6146 0.1450; 0.5978 0.6116 0.3942; 0.6496 0.6180 0.6441; 0.6024 0.6199 0.8969; 0.5893 0.8607 0.1324; 0.6593 0.8573 0.3795; 0.5967 0.8657 0.6332; 0.6646 0.8672 0.8840; 0.8521 0.1313 0.3932; 0.9013 0.1324 0.6384; 0.8444 0.1535 0.8787; 0.8378 0.3829 0.1275; 0.9137 0.3888 0.3756; 0.8414 0.3860 0.6269; 0.9176 0.4015 0.8701; 0.8910 0.6293 0.1473; 0.8499 0.6302 0.3942; 0.9009 0.6315 0.6454; 0.8523 0.6455 0.8934; 0.8434 0.8767 0.1336; 0.9074 0.8835 0.3879; 0.8477 0.8838 0.6403; 0.9179 0.9062 0.8864", "N": "0.1452 0.6138 0.1623; 0.8934 0.1223 0.1353"}}, "notes_on_the_results": {"doubts": ["In LDA the band with the layers changing roles settled on another way than in r²SCAN+rVV10, so its top (66.5 meV per formula unit) isn't counted as this route's barrier."]}, "run_times": ["tighter r²SCAN+rVV10 relaxations of the phases in our DFT code, 15 runs (96 atoms): 63 to 205 s each on 8 vCPUs (AMD EPYC, Intel Xeon).", "one route's r²SCAN+rVV10 relaxations and elastic bands in our DFT code, with starts and steps from PET-MAD, 4 runs (96 atoms): 914 to 1,492 s each on 8 vCPUs (AMD EPYC, Intel Xeon).", "a search for paths with PET-MAD, and its r²SCAN+rVV10 saddles in our DFT code, 2 runs (96 atoms): 1,320 to 1,368 s each on 16 vCPUs (AMD EPYC, Intel Xeon).", "r²SCAN+rVV10 single points in our DFT code, with a search for lower electronic states and Bader charges (96 atoms): 2,018 s on 8 vCPUs (AMD EPYC).", "the phases, bands and saddle relaxed again in r²SCAN, in our DFT code, with steps from PET-MAD (96 atoms): 2,975 s on 8 vCPUs (Intel Xeon).", "tighter r²SCAN relaxations of the phases in our DFT code (96 atoms): 305 s on 8 vCPUs (AMD EPYC).", "r²SCAN single points in our DFT code, with a search for lower electronic states (96 atoms): 1,348 s on 8 vCPUs (Intel Xeon).", "the phases, bands and saddle relaxed again in PBEsol, in our DFT code, with steps from PET-MAD (96 atoms): 1,237 s on 8 vCPUs (AMD EPYC).", "tighter PBEsol relaxations of the phases in our DFT code (96 atoms): 367 s on 8 vCPUs (Intel Xeon).", "PBEsol single points in our DFT code, with a search for lower electronic states (96 atoms): 404 s on 8 vCPUs (Intel Xeon).", "the phases, bands and saddle relaxed again in LDA, in our DFT code, with steps from PET-MAD (96 atoms): 2,713 s on 8 vCPUs (Intel Xeon).", "tighter LDA relaxations of the phases in our DFT code (96 atoms): 467 s on 8 vCPUs (Intel Xeon).", "LDA single points in our DFT code, with a search for lower electronic states (96 atoms): 232 s on 8 vCPUs (Intel Xeon).", "HSE06 single points in our DFT code, with a search for lower electronic states (96 atoms): 3,432 s on 16 vCPUs (Intel Xeon).", "r²SCAN+rVV10 single points in our DFT code, with a search for lower electronic states and Berry phases (96 atoms): 5,496 s on 8 vCPUs (Intel Xeon).", "r²SCAN single points in our DFT code, with a search for lower electronic states and Berry phases (96 atoms): 1,909 s on 8 vCPUs (AMD EPYC).", "PBEsol single points in our DFT code, with a search for lower electronic states and Berry phases (96 atoms): 2,086 s on 8 vCPUs (Intel Xeon).", "LDA single points in our DFT code, with a search for lower electronic states and Berry phases (96 atoms): 637 s on 8 vCPUs (AMD EPYC 9755).", "r²SCAN+rVV10 single points in our DFT code, with a search for lower electronic states, 3 runs (96 atoms): 329 to 1,081 s each on 8 vCPUs (Intel Xeon).", "HSE06 single points in our DFT code, with a search for lower electronic states (96 atoms): 106 s on one H100."]}